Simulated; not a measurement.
{"formula": "RhAg8", "space_group": "I4/mmm", "property": "relaxed structure and formation energy", "method": {"name": "r²SCAN", "program": "dft", "known_error": "On alloys and other crystals with few anions or none in our tests, it missed measured formation enthalpies by 0.05 eV per atom and volumes by 1.5% on average. Its competing phases and elements may have used any of our builds. Put on one zero, their energies agreed within 0.13 meV per atom in nine of ten, but about one magnetic run in fifty ended in another state."}, "notes": ["A learned potential took the relaxation's first steps, and DFT finished it. No distortion of lower symmetry was looked for, except any that an order of spins or orbitals brings, so the crystal may be unstable against one.", "The hull is built from a list of measured and predicted phases of these elements, in the same method. Most of those were relaxed by a learned potential and then loosely by DFT, which in a few left the potential's cell as it was.", "In our tests the cohesive energies of 22 transition metals missed by 0.4 eV per atom on average, and a compound carries its elements' errors in proportion.", "The states at the Fermi level are averaged over about 0.1 eV.", "A label such as Ag1 counts that element's sites, in the structure's order.", "The formation energy is relative to fcc Rh and fcc Ag.", "Our list of phases has no other structure of this formula, so none was compared."], "values": {"formation_energy_eV_per_atom": 0.076, "energy_above_hull_meV_per_atom": 76, "cohesive_energy_eV_per_atom": 3.08, "band_gap_eV": 0.0, "states_at_fermi_level_per_eV_per_atom": 0.35, "unenhanced_sommerfeld_coefficient_mJ_per_K2_per_mol_of_atoms": 0.83, "density_g_per_cm3": 10.59, "volume_Å3_per_atom": 16.82, "magnetic_order": "none", "dimensions_of_bonding": 3, "is_polar": false, "nearest_neighbours_Å": {"Ag–Ag": 2.82, "Rh–Ag": 2.84}, "neighbours": {"Rh": "12 Ag (4 at 2.84 and 8 at 2.86 Å) [cuboctahedron]", "Ag1": "10 Ag at 2.82 to 2.93 Å and 2 Rh at 2.86 Å [cuboctahedron]", "Ag2": "1 Rh at 2.84 Å and 11 Ag (4 at 2.87, 2 at 2.88 and 5 at 2.91 Å) [cuboctahedron]"}, "lowest_mixture_of_other_formulas": [{"formula": "Ag", "share_of_atoms": 0.889}, {"formula": "Rh", "share_of_atoms": 0.111}], "energy_above_that_mixture_meV_per_atom": 76}, "structure": {"cell": {"a": 8.584, "c": 4.109}, "sites": [["Rh", "2a", 0, 0, 0], ["Ag", "8h", 0.3358, 0.3358, 0], ["Ag", "8i", 0.3305, 0, 0]], "relaxed_in": "r²SCAN", "before_relaxation": {"source": "a calculated one from the Alexandria database", "space_group": "I4/mmm", "cell": {"a": 8.689, "c": 4.149}, "sites": [["Rh", "2a", 0, 0, 0], ["Ag", "8h", 0.3357, 0.3357, 0], ["Ag", "8i", 0.3305, 0, 0]]}}, "notes_on_the_results": {"notes": ["No lower state came from starting with parallel or opposed spins. The first, coarse run had moments, which died in the relaxation."]}, "run_times": {"relaxation_and_ground_state": ["The learned potential PET-MAD, first guess at the structure, which DFT may not use (9 atoms): 7 s on 4 vCPUs (AMD EPYC).", "r²SCAN single point, 7 runs: from 12 s (9 atoms, 192 k-points, light settings) to 43 s (18 atoms, 96 k-points, spin-polarised, light settings) on 4 vCPUs (Intel Xeon), summing to 2.5 min.", "r²SCAN single point, 2 runs (18 atoms, 96 k-points, spin-polarised, light settings): 9 to 16 s each on 16 vCPUs.", "r²SCAN relaxation, 3 runs (9 atoms): from 6 s (648 k-points, 4 steps) to 31 s (320 k-points, spin-polarised, 6 steps) on 16 vCPUs, summing to 46 s.", "r²SCAN single point with band energies (9 atoms, 320 k-points, bands at 150 k-points): 7 s on 16 vCPUs (AMD EPYC).", "Together these used 31 vCPU-minutes."]}}